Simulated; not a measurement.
{"formula": "Ag2CO3", "space_group": "P31c", "property": "band gap", "method": {"name": "HSE06, without phonons or spin–orbit coupling, but for the values that name the coupling", "program": "dft", "known_error": "In our tests on 80 compounds of Cu or Ag, HSE06 missed the measured gap by 0.35 eV on average, and was usually too narrow."}, "notes": ["The remaining notes are on the crystal's structure and ground state.", "A real form can lie above another if it is made at high pressure or temperature. DFT can also misrank two forms, as r²SCAN puts rutile above anatase, and hcp Co above bcc."], "values": {"band_gap_eV": 2.25, "gap_type": "direct", "valence_top_at": "Γ", "conduction_bottom_at": "Γ", "least_direct_gap_eV": 2.25, "band_gap_with_spin_orbit_eV": 2.24}, "measured": ["Measured on Ag2CO3 (monoclinic, P21/m): band gap 2.5 eV."], "structure": {"cell": {"a": 9.307, "c": 6.143}, "sites": [["Ag", "6c", 0.0184, 0.3496, 0], ["Ag", "6c", 0.0303, 0.6963, 0.2159], ["C", "2a", 0, 0, 0.1226], ["C", "2b", "1/3", "2/3", 0.2789], ["C", "2b", "1/3", "2/3", 0.767], ["O", "6c", 0.0765, 0.1593, 0.6232], ["O", "6c", 0.1741, 0.5797, 0.2785], ["O", "6c", 0.2376, 0.5076, 0.7654]], "relaxed_in": "r²SCAN", "starting_structure": "a calculated one from the Materials Project"}, "ground_state": {"method": "r²SCAN", "program": "dft", "energy_above_hull_meV_per_atom": 28, "band_gap_eV": 1.16, "magnetic_order": "none"}, "notes_on_the_results": {"notes": ["The gap with spin–orbit coupling is HSE06's, less the 0.01 eV that the coupling takes from the gap in r²SCAN on this structure.", "The remaining notes are on the crystal's structure and ground state.", "The crystal lies 28 meV per atom above another structure of this formula, a measured one (COD 1007035) in space group P2_1/m."]}, "run_times": {"this_property": ["HSE06 single point (36 atoms, 45 k-points): 78 s on 16 vCPUs (AMD EPYC).", "r²SCAN+SOC single point with band energies (36 atoms, 24 k-points, with a search for the band edges over many further k-points): 1.8 min on 16 vCPUs (AMD EPYC).", "Together these used 50 vCPU-minutes.", "Of these, the runs added for a study of the band edges with spin–orbit coupling (methods run: r²SCAN+SOC) used 29 vCPU-minutes.", "A calculation may also rest on runs that weren't added for it."]}}